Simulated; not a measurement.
{"formula": "Ag2MgSnS4", "space_group": "P-42m", "property": "vacancy", "of": {"defect": "Ag vacancy", "charge": 0}, "method": {"name": "r²SCAN supercell, relaxed in a fixed cell", "program": "dft", "known_error": "In 25 pure metals the vacancy's energy was 0.3 eV from the measured one on average and up to 1.1 eV off, and five vacancies other than O's in compounds with a gap were 0.2 to 1.1 eV too low; no alloy or metallic compound was checked, and of magnetic compounds only two oxides, whose O vacancies were 0.3 and 0.9 eV too high."}, "notes": ["It is in a supercell of 64 atoms that repeats every 12.0 Å.", "In the compound the chemical potential of Ag is at most its element's, and wherever it is lower, the vacancy costs less by as much.", "This functional tends to spread holes that may really be localised, with a distortion and a deep level, and no starting structure was made to localise a single one.", "Only the neutral defect was calculated, though in a crystal with a gap a charged one may cost less.", "The values leave out spin–orbit coupling.", "The remaining notes are on the crystal's structure and ground state.", "r²SCAN puts Cu's and Ag's filled d levels too high, so such a compound's gap is typically 0.6 to 1.1 eV too narrow, and can close."], "caution": "Some of these results are doubtful; see the notes after them.", "structure": {"cell": {"a": 5.65, "c": 5.98}, "sites": [["Ag", "2e", 0.5, 0, 0], ["Mg", "1b", 0.5, 0.5, 0.5], ["Sn", "1c", 0, 0, 0.5], ["S", "4n", 0.2471, 0.2471, 0.2653]], "relaxed_in": "r²SCAN", "starting_structure": "a calculated one, made by putting other elements into a structure from the Materials Project or the Crystallography Open Database and relaxing it with the learned potential PET-OMat"}, "values": {"formation_energy_with_its_atom_put_in_its_element_eV": 1.07, "the_same_with_no_atom_moved_eV": 1.29, "element_as": "fcc Ag (space group Fm-3m)", "change_of_net_moment_muB": null}, "ground_state": {"method": "r²SCAN", "program": "dft", "energy_above_hull_meV_per_atom": 22, "magnetic_order": "none"}, "notes_on_the_results": {"notes": ["Relaxing moves the nearest atoms: 4 S by 0.15 Å inwards.", "It has no moment in this cell, where both spins share an odd number of electrons equally, though a lone vacancy would have at least one unpaired. The crystal's gap in r²SCAN is 0.94 eV, and the vacancy leaves 1.0 holes in the valence band or near it. Electrons or holes crowd the band of so small a cell, and an estimate of that, 0.09 eV, has been taken off the energy.", "A learned potential (PET-OMat) gave DFT its first guess, and found no other low minimum by pushing the atoms around this vacancy.", "The remaining notes are on the crystal's structure and ground state.", "Another structure of this formula, one from Alexandria in space group I-4, lies 17 meV per atom below the crystal."]}, "run_times": {"this_property": ["The learned potential PET-OMat, relaxations of a supercell with a vacancy (63 atoms, 1 defect position): 42 s on 16 vCPUs (AMD EPYC).", "r²SCAN relaxation in a fixed cell, 2 runs (2×2×2 k-mesh): 25 s (63 atoms, 4 steps) and 25 s (64 atoms, 5 steps) on 16 vCPUs (AMD EPYC).", "r²SCAN single point, 4 runs (63 atoms): from 14 s (2×2×2 k-mesh) to 49 s (45 k-points) on 16 vCPUs (AMD EPYC), summing to 2.0 min.", "r²SCAN single point, 2 runs (8 atoms): 8 s (64 k-points) and 15 s (360 k-points) on 4 vCPUs (AMD EPYC).", "Together these used 58 vCPU-minutes.", "Its runs, timed or not, include those on the perfect crystal, but not any shared ones behind its element's energy."]}}